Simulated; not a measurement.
{"formula": "AgSiBO4", "space_group": "I-4", "property": "effective masses", "method": {"name": "r²SCAN without spin–orbit coupling or phonons, as the bare bands' conductivity masses, averaged over each edge's carriers at 300 K", "program": "The DFT code and BoltzTraP2 26.3.1", "known_error": "We have no test on bands as narrow as its holes', whose masses depend strongly on the functional, and whose real carriers often hop as small polarons, while in our tests the electrons' masses of 12 semiconductors were 8% off HSE06's."}, "notes": ["A carrier's mass is the harmonic mean over directions.", "The distance to the next band is the least at one k-point, among the states within 0.1 eV of the edge.", "Coordinates of k are in the reciprocal axes of the conventional cell.", "The remaining notes are on the crystal's structure and ground state.", "r²SCAN puts Cu's and Ag's filled d levels too high, so such a compound's gap is typically 0.8 to 1.5 eV too narrow, and can close."], "structure": {"cell": {"a": 4.757, "c": 6.935}, "sites": [["Ag", "2a", 0, 0, 0], ["Si", "2b", 0, 0, 0.5], ["B", "2c", 0, 0.5, 0.25], ["O", "8g", 0.1022, 0.2649, 0.3692]], "relaxed_in": "r²SCAN", "starting_structure": "a calculated one from the Alexandria database"}, "values": {"electron_mass_mₑ": 0.52, "electron_masses_by_direction_mₑ": {"in the ab plane": 0.5, "along c": 0.54}, "electron_density_of_states_mass_mₑ": 0.51, "effective_density_of_conduction_states_at_300_K_per_cm3": 9.1e+18, "conduction_bottom_at": "Γ", "distance_to_the_next_conduction_band_eV": 4.49, "hole_mass_mₑ": 5.3, "hole_masses_by_direction_mₑ": {"in the ab plane": 3.9, "along c": 18}, "hole_density_of_states_mass_mₑ": 19, "effective_density_of_valence_states_at_300_K_per_cm3": 2.1e+21, "valence_top_at": "zone-boundary point k = (0.5, 0, 0.5)", "distance_to_the_next_valence_band_eV": 0.55}, "ground_state": {"method": "r²SCAN", "program": "dft", "energy_above_hull_meV_per_atom": 40, "magnetic_order": "none"}, "run_times": {"this_property": ["r²SCAN single point with band energies, 5 runs (7 atoms, 5×5×5 k-mesh): from 8 s (bands at 105 k-points) to 16 s (bands at 320 k-points) on 4 vCPUs (AMD EPYC), summing to 60 s.", "BoltzTraP2, band interpolation and Boltzmann transport (7 atoms, 2 bands, 434 irreducible k-points): 8 s on 4 vCPUs (Intel Xeon).", "Together these used 4.5 vCPU-minutes."]}}